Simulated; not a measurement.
{"formula": "Zr2InN", "space_group": "P6_3/mmc", "property": "dilute substitutional solute", "of": {"solute": "Ni"}, "method": {"name": "r²SCAN supercell, relaxed in a fixed cell and corrected for its strain", "program": "dft", "known_error": "In pure non-magnetic metals, plain r²SCAN missed 22 measured heats of solution by 0.13 eV on average and up to 0.5, 32 changes of volume by 0.6 Å³ and up to 3.8, with transition metals' the worst, and 18 bindings with a vacancy by 0.07 eV and up to 0.2, and all three heats at saturation were 0.3 to 0.7 eV too high; no compound was checked."}, "notes": ["One atom of Ni took the place of one of In or N or Zr in a supercell of 72 atoms that repeats every 9.9 Å, and the atoms were relaxed in the fixed cell. Each of three unlike sites was calculated."], "caution": "Some of these results are doubtful; see the notes after them.", "structure": {"cell": {"a": 3.29, "c": 14.915}, "sites": [["Zr", "4f", "1/3", "2/3", 0.5839], ["In", "2c", "1/3", "2/3", 0.25], ["N", "2a", 0, 0, 0]], "relaxed_in": "r²SCAN", "starting_structure": "a calculated one from the Materials Project"}, "values": {"replaces": "In", "heat_of_solution_from_its_element_eV": 0.82, "chemical_potential_of_the_replaced_atom_for_that_heat_from_its_element_eV": -0.57, "heat_of_solution_at_saturation_eV": 1.49, "change_of_volume_Å3_per_solute_atom": -5.6, "solute_moment_μB": 0.2}, "ground_state": {"method": "r²SCAN", "program": "dft", "energy_above_hull_meV_per_atom": 0, "magnetic_order": "none"}, "notes_on_the_results": {"notes": ["Its heat of solution on In is 0.82 eV, counted from ferromagnetic fcc Ni (space group Fm-3m). That is for the growth of the host that favours the solute most, with a chemical potential, counted from the element at 0 K, of −0.57 eV for In, in equilibrium with solid InZr₄N₃ from OQMD and solid Zr₃InN (structure by analogy). The heat would be 1.12 eV on N and 2.19 eV on Zr, in the growth that favours each. So those differences needn't be site preferences. The Ni prefers the site of In to that of N by 0.41 eV where the host is grown poorest in In or Zr, and the site of In to that of N by 0.19 eV where it is poorest in N. At saturation the heat on In is 1.49 eV, with chemical potentials, counted from the elements at 0 K, of −0.67 eV for Ni and −0.57 eV for In, in equilibrium with solid InZr₄N₃ from OQMD, solid Zr₃InN (structure by analogy) and solid Zr₂Ni₂In from the Materials Project. That heat depends on how stable solid InZr₄N₃ and solid Zr₃InN really are, for which only a predicted structure was used. The higher the heat at saturation, the less dissolves.", "With the Ni on In, relaxing moves the nearest atoms: 6 Zr by 0.04 Å inwards; 6 In by 0.12 Å inwards. The Ni stays on the site, and as nearest neighbours has 6 Zr at 3.08 Å and 6 In at 3.17 Å. By the cell's stress and the host's bulk modulus, each atom of Ni would shrink the crystal by 5.6 Å³, or 32% of a mean atom's volume. The Ni has a moment of 0.25 μB. A real solute's may fluctuate or be screened, which this calculation can't show, and its size and heat depend on it. The cell has a net moment of 0.32 μB, along the solute's.", "On N the Ni would change the volume by +17.0 Å³, has next to no moment, and has 6 Zr at 2.42 Å. On Zr it would change the volume by −1.0 Å³, ends 0.81 Å off the site, has next to no moment, and has 1 N at 2.00 Å.", "No site between the atoms was calculated. Each cell was relaxed again after the Ni had been pushed 0.3 Å off its place, so that no symmetry could hold it. That lowered the cell's energy by 0.17 eV for the lone Ni on Zr, and the results above are for that form. A lower form may still have been missed. Zero-point motion and the entropy of vibrations are left out."]}, "run_times": {"this_property": ["Choice of a supercell: 2 s on 16 vCPUs (AMD EPYC).", "r²SCAN single point, 3 runs (8 atoms, 1,296 k-points): 12 to 18 s each on 4 vCPUs (AMD EPYC), summing to 43 s.", "r²SCAN single point, 9 runs (72 atoms): from 64 s (18 k-points, spin-polarised) to 9.1 min (144 k-points, spin-polarised) on 16 vCPUs (AMD EPYC), summing to 33 min.", "r²SCAN relaxation in a fixed cell, 18 runs (72 atoms, 18 k-points): from 35 s (4 steps) to 7.6 min (spin-polarised, 11 steps) on 16 vCPUs (AMD EPYC), summing to 52 min.", "Together these used 23 vCPU-hours.", "Its runs, timed or not, include those on the perfect crystal, but not any shared ones behind its elements' energies and its competing phases."]}}